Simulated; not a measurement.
{"formula": "BaBiO(AsO4)", "space_group": "P-1", "property": "electric field gradients and quadrupole couplings", "method": {"name": "r²SCAN", "program": "dft", "known_error": "In our tests on 74 crystals, 83 quadrupole couplings of various elements lay typically 10% from the measured ones, and within 25% four times in five, though small ones can be far off."}, "notes": ["The gradients are for atoms at rest. Vzz is the tensor's principal value of largest size. A coupling is the size of eQVzz/h, for the isotope's tabulated quadrupole moment Q (Stone, IAEA, INDC(NDS)-0833, 2021, and for Bi arXiv:2503.19488). A site's number counts its element's sites in the structure's order. The gradients are calculated with harder PAW data than usual, which can change the gradients at elements other than Bi by about a tenth.", "Spin–orbit coupling is left out, which can move the gradients at and beside Bi. In our tests it moved some heavy elements' by next to nothing, and Bi's in Bi₂Se₃ by over half.", "The remaining notes are on the crystal's structure and ground state.", "With spin–orbit coupling a gap in r²SCAN is usually too narrow, so it needn't be nearer the real one than the gap without."], "caution": "Some of these results are doubtful; see the notes after them.", "values": {"sites": {"Ba": {"Vzz_1e21_V_per_m2": 6.93, "asymmetry": 0.59, "isotope": "137Ba", "quadrupole_coupling_size_MHz": 39.5, "highest_NQR_line_MHz": 20.9}, "Bi": {"Vzz_1e21_V_per_m2": -82.4, "asymmetry": 0.41, "Vzz_axis": "towards a neighbouring O", "isotope": "209Bi", "quadrupole_coupling_size_MHz": 841, "highest_NQR_line_MHz": 138}, "As": {"Vzz_1e21_V_per_m2": -3.94, "asymmetry": 0.93, "isotope": "75As", "quadrupole_coupling_size_MHz": 29.6, "highest_NQR_line_MHz": 16.8}, "O1": {"Vzz_1e21_V_per_m2": 12.5, "asymmetry": 0.04, "isotope": "17O", "quadrupole_coupling_size_MHz": 7.76, "highest_NQR_line_MHz": 2.33}, "O2": {"Vzz_1e21_V_per_m2": 11.8, "asymmetry": 0.4, "isotope": "17O", "quadrupole_coupling_size_MHz": 7.32, "highest_NQR_line_MHz": 2.13}, "O3": {"Vzz_1e21_V_per_m2": 7.41, "asymmetry": 0.38, "isotope": "17O", "quadrupole_coupling_size_MHz": 4.59, "highest_NQR_line_MHz": 1.34}, "O4": {"Vzz_1e21_V_per_m2": 12.5, "asymmetry": 0.22, "isotope": "17O", "quadrupole_coupling_size_MHz": 7.75, "highest_NQR_line_MHz": 2.3}, "O5": {"Vzz_1e21_V_per_m2": 12.3, "asymmetry": 0.18, "isotope": "17O", "quadrupole_coupling_size_MHz": 7.6, "highest_NQR_line_MHz": 2.27}}}, "structure": {"cell": {"a": 6.257, "b": 7.193, "c": 7.257, "alpha": 106.93, "beta": 103.16, "gamma": 108.85}, "sites": [["Ba", "2i", 0.1871, 0.3371, 0.1311], ["Bi", "2i", 0.3872, 0.9521, 0.7444], ["As", "2i", 0.1777, 0.3537, 0.6523], ["O", "2i", 0.0229, 0.6374, 0.2312], ["O", "2i", 0.0423, 0.178, 0.4032], ["O", "2i", 0.2746, 0.9672, 0.9954], ["O", "2i", 0.3414, 0.5939, 0.6507], ["O", "2i", 0.3867, 0.294, 0.7913]], "relaxed_in": "r²SCAN", "starting_structure": "a guess, made by putting other elements into another crystal's structure, and relaxing or resizing it with learned potentials"}, "ground_state": {"method": "r²SCAN", "program": "dft", "energy_above_hull_meV_per_atom": 2, "magnetic_order": "none"}, "notes_on_the_results": {"notes": ["By Löwdin's projections, Bi's p orbital along the axis of Vzz holds 0.68 electrons, and the two across it 0.49 each on average. These counts move charge from anions to cations, so they compare only between sites with like neighbours, and to about 0.03 electron. In our tests an imbalance of under 0.2 electron followed the gradient poorly.", "Where the asymmetry is near 1, Vzz's sign and axis say little.", "The remaining notes are on the crystal's structure and ground state.", "Without spin–orbit coupling, a wide gap in r²SCAN of an oxide of Bi is typically within about 10% of the measured edge of absorption."]}, "run_times": {"this_property": ["r²SCAN single point with electric field gradients (16 atoms, 150 k-points, 800 eV cutoff): 33 s on 16 vCPUs (AMD EPYC).", "r²SCAN single point (16 atoms, 150 k-points): 15 s on 16 vCPUs (AMD EPYC).", "Together these used 13 vCPU-minutes."]}}